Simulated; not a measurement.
{"material": "amorphous Ge₉Se₈₁S₁₀", "nominal_atomic_percent": {"Ge": 9.0, "S": 10.0, "Se": 81.0}, "how_its_cells_were_made": "A learned potential (a NEP) cooled 6 melts of about 100 atoms (starting temperature 1200 K) at 0.7 K/ps, under 0.3 GPa, and another, PET-MAD, annealed them. VASP, in r²SCAN+rVV10 without spin, then relaxed each glass's atoms and volume at 0 K. The melts were cooled under a load, which was chosen to bring six trial glasses near their measured densities. So fast a quench leaves more disorder than a real glass has, and the composition may really crystallise or unmix.", "cell": "Number 5 of 6. One cell's values scatter about the glass's.", "atoms_in_the_cell": {"Ge": 9, "S": 10, "Se": 81}, "structure": {"method": "A learned potential's quench, last relaxed in r²SCAN+rVV10 by our DFT code.", "cubic_cell_side_angstrom": 14.51, "positions_angstrom": {"Ge": [[12.19, 8.08, 11.77], [11.75, 13.56, 1.44], [10.95, 7.66, 0.54], [4.75, 8.47, 10.97], [9.14, 4.61, 9.31], [10.43, 13.49, 13.28], [2.99, 1.62, 9.32], [2.67, 1.29, 12.38], [8.63, 9.69, 2.64]], "S": [[6.31, 9.19, 9.49], [11.44, 11.91, 14.47], [9.45, 6.16, 7.67], [13.88, 0.08, 5.54], [13.92, 3.23, 0.83], [11.01, 3.5, 9.8], [9.35, 0.19, 10.36], [11.75, 7.48, 9.66], [3.38, 11.97, 5.47], [6.8, 0.15, 4.27]], "Se": [[2.36, 1.53, 3.37], [13.9, 7.28, 9.06], [7.29, 10.73, 10.71], [7.87, 11.82, 1.9], [4.64, 1.44, 11.04], [7.75, 5.74, 6.27], [3.89, 11.76, 9.88], [3.69, 4.51, 5.04], [1.87, 7.22, 3.27], [8.17, 4.35, 12.71], [7.37, 3.17, 8.67], [2.95, 8.37, 6.24], [10.38, 9.33, 5.93], [6.76, 1.81, 0.32], [3.36, 12.81, 3.41], [5.93, 1.59, 5.71], [13.14, 10.24, 12.14], [8.14, 12.99, 12.8], [5.11, 9.13, 2.39], [4.8, 13.37, 13.83], [5.65, 3.67, 1.09], [2.66, 3.11, 13.92], [8.66, 1.04, 3.5], [5.61, 14.44, 1.22], [9.98, 4.26, 14.18], [12.1, 3.07, 2.15], [5.65, 0.18, 7.6], [0.41, 1.85, 4.84], [11.24, 2.35, 7.92], [2.3, 8.8, 14.38], [3.57, 10.38, 11.77], [0.05, 5.15, 9.82], [4.96, 5.13, 11.76], [1.03, 1.45, 10.65], [9.13, 13.73, 8.38], [5.9, 12.75, 10.41], [8.29, 9.91, 5.01], [13.3, 2.69, 13.38], [5.37, 5.68, 3.9], [14.5, 14.17, 7.66], [10.93, 9.17, 2.38], [7.12, 7.98, 1.84], [11.17, 12.78, 3.62], [4.46, 9.89, 0.28], [0.41, 10.48, 10.66], [13.29, 7.19, 0.4], [0.62, 11.9, 7.44], [14.03, 14.34, 1.21], [3.38, 6.99, 9.71], [9.56, 11.43, 8.56], [3.29, 14.45, 7.64], [12.63, 5.09, 3.34], [11.16, 11.36, 6.72], [6.86, 4.06, 3.14], [13.55, 10.75, 8.69], [14.44, 11.48, 2.82], [13.31, 6.23, 12.76], [9.55, 5.9, 1.32], [8.51, 6.01, 11.08], [14.12, 7.87, 3.61], [7.66, 11.13, 14.15], [2.5, 13.85, 13.72], [0.73, 3.98, 7.86], [10.61, 0.34, 4.6], [2.69, 4.8, 12.3], [5.18, 8.82, 5.9], [12.51, 3.72, 6.56], [2.23, 3.85, 3.27], [2.18, 11.25, 2.1], [14.32, 9.98, 4.61], [13.87, 0.24, 13.46], [10.2, 8.56, 13.0], [2.34, 8.73, 8.48], [10.36, 0.68, 0.45], [11.37, 14.39, 11.25], [6.19, 5.05, 7.86], [5.48, 7.18, 12.83], [3.04, 3.77, 8.27], [11.15, 5.08, 5.07], [5.32, 11.25, 6.1], [2.29, 6.79, 0.98]]}}, "density": {"method": "The volume that VASP's r²SCAN+rVV10 gave after the learned potential's quench.", "known_error": "It was about 4% under the measured density in 32 chalcogenide glasses and films.", "g_per_cm3": 4.01}, "thermal_conductivity": {"method": "Calculated by the harmonic theory of Allen and Feldman, in r²SCAN+rVV10 without spin, by our plane-wave PAW DFT code. That relaxed the cell's atoms again at its volume, to 0.003 eV/Å, and found its force constants by perturbation theory, at 300 eV and Γ. They were interpolated to 4×4×4 wavevectors, with the long-ranged forces of the Born charges. A mode's diffusivity sums its couplings to the others by the heat flux, and we gave that sum's delta function a Gaussian's standard deviation of 0.38 meV, which is four spacings of the lower half of the modes. The modes have Bose–Einstein statistics, and the structure is frozen at every temperature. Anharmonicity, the long free paths of sound waves, any electrons' heat and a film's interfaces are left out.", "known_error": "It usually reads low, and it failed its check on changes. For about 35 chalcogenide glasses and films at room temperature, it gave a median of about 0.75 of the measured value, and 0.6 to 1.15 for eight in ten. Most bulk selenides read about 0.7, as did Ge₂Sb₂Te₅, the best-measured film, while one laboratory's films and two Te-rich glasses mostly read high. It followed the changes among bulk Ge–Ga–Se glasses, but among like tellurides it did worse than assuming none. Other temperatures are unchecked, and many such glasses soften or crystallise below 600 K.", "cautions": ["Some of these results are doubtful; see the notes after them."], "at_300_k_w_per_m_k": 0.131, "along_x_y_and_z_at_300_k_w_per_m_k": [0.136, 0.117, 0.141], "by_temperature_w_per_m_k": {"100 K": 0.123, "150 K": 0.128, "200 K": 0.13, "250 K": 0.131, "300 K": 0.131, "400 K": 0.132, "500 K": 0.132, "600 K": 0.132}, "notes_on_the_results": {"cautions": ["In this cell, some interpolated modes away from Γ are imaginary, and are left out."]}}, "dielectric_response": {"method": "Perturbation theory in r²SCAN+rVV10 by our DFT code, on one shifted k-point, with the ions' part from the harmonic modes at Γ. One soft mode can dominate that part in a cell.", "known_error": "These weren't checked against measurements, and defect levels in a quenched cell's gap can inflate them. In 99 chalcogenide cells the electronic constant was a median 6% above that of a method in VASP, and the static one 9%.", "electronic_dielectric_constant": 6.66, "static_dielectric_constant": 8.55, "mean_born_charges_e": {"Ge": 2.42, "S": -0.67, "Se": -0.19}}, "run_times": ["r²SCAN+rVV10 relaxation, perturbation theory with a field and Allen–Feldman sums in our DFT code (100 atoms): 1,339 s on 16 vCPUs (AMD EPYC)."]}